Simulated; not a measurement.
{"formula": "CdIn2O4", "space_group": "Fd-3m", "property": "relaxed structure and ground state", "method": {"name": "r²SCAN", "program": "ABINIT 10.8.3", "in_general": "The crystal is relaxed with density functional theory in ABINIT, a plane-wave PAW code, using r²SCAN, a meta-GGA functional, with spin. DFT starts from a learned potential's guess (PET-MAD or PET-OMat) where that lies near the starting structure, and from the starting structure too where the guess goes far. A few collinear magnetic orders are tried wherever a moment survives, and the relaxation keeps the starting symmetry unless such an order lowers it. All this is at 0 K, for perfectly ordered crystals, without zero-point energy, spin–orbit coupling, a Hubbard U or long-range dispersion forces. ABINIT's PAW files are the JTH set, which was made with PBE.", "caveats": ["With this program's PAW files, the formation energies of some oxides, nitrides and fluorides lay 0.04 to 0.07 eV per atom from another program's in tests.", "It is calculated as a normal spinel, with all the Cd on the tetrahedral sites. Real samples can be partly inverted."]}, "values": {"volume_Å3_per_atom": 13.91, "density_g_per_cm3": 6.93, "formation_energy_eV_per_atom": -1.691, "band_gap_eV": 1.53, "least_direct_gap_eV": 1.59, "magnetic_order": "none"}, "structure": {"origin_choice": 2, "cell": {"a": 9.2}, "sites": [["Cd", "8a", 0.125, 0.125, 0.125], ["In", "16d", 0.5, 0.5, 0.5], ["O", "32e", 0.2632, 0.2632, 0.2632]], "relaxed_in": "r²SCAN", "starting_structure": "a measured one from the Crystallography Open Database", "before_relaxation": {"space_group": "Fd-3m", "origin_choice": 2, "cell": {"a": 9.166}, "sites": [["Cd", "8a", 0.125, 0.125, 0.125], ["In", "16d", 0.5, 0.5, 0.5], ["O", "32e", 0.26, 0.26, 0.26]]}}, "measured": ["Measured at an unlisted temperature: a = 9.166 Å (Zeitschrift für Kristallographie 140, 410, 1974; COD 8104161). The relaxed volume is 1.1% larger. In the measured cell, the relaxed fractional coordinates put every atom within 0.06 Å of its measured place."], "notes_on_the_results": {"notes": ["Relaxed CdIn₂O₄: space group Fd-3m, 14 atoms in the primitive cell, 13.91 Å³ per atom, 6.93 g/cm³", "Neighbours: Cd has 4 O at 2.20 Å [CdO₄ tetrahedron]. In has 6 O at 2.19 Å [InO₆ octahedron, angles 83 to 97°]. O has 3 In at 2.19 Å and 1 Cd at 2.20 Å. The shortest In–In distance is 3.25 Å, Cd–In 3.81 Å and Cd–Cd 3.98 Å.", "Formation energy: −1.691 eV per atom, from hcp Cd (space group P6_3/mmc), fcc In (space group Fm-3m) and O₂ molecules.", "Magnetism: no moments survive from a start with parallel spins.", "Band gap (r²SCAN): 1.53 eV, indirect, from L to Γ. The least direct gap is 1.59 eV, at Γ."]}, "run_times": {"this_calculation": ["ABINIT, r²SCAN single point, 2 runs (14 atoms): 91 s (5×5×5 k-mesh) and 3.3 min (3×3×3 k-mesh, spin-polarised, light settings) on 16 vCPUs.", "The learned potential PET-OMat, finite-difference Hessian to precondition DFT's relaxation (14 atoms): 13 s on 4 vCPUs (AMD EPYC).", "ABINIT, r²SCAN relaxation (14 atoms, 3×3×3 k-mesh, 2 steps): 1.7 min on 16 vCPUs (Intel Xeon).", "ABINIT, r²SCAN single point with band energies (14 atoms, 4×4×4 k-mesh, bands at 49 k-points): 2.1 min on 16 vCPUs (Intel Xeon).", "Together these used 2.3 vCPU-hours."]}}